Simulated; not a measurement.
{"formula": "BaMg(CO3)2", "space_group": "R-3", "property": "point defect", "of": {"defect": "Mg on Ba's site"}, "method": {"name": "HSE06 supercell at one k-point, with the atoms held where r²SCAN left them after a search in PBEsol, and corrected for its size", "program": "VASP 6.6.1, with our DFT code for the band gap and the permittivities, and pydefect 0.10.1 for the correction", "known_error": "This sort of defect wasn't checked systematically, but donors' levels deeper than 0.1 eV were 0.3 eV from measured ones on average, and anion vacancies' 0.5 eV; it binds localised holes less deeply than our study in r²SCAN, by up to 2 eV in the widest gaps."}, "notes": ["Charges from +2 to −4 were calculated, in a supercell of 60 atoms whose images lie 9.5 Å apart. There, at one mean-value k-point, away from Γ, VASP relaxed 25 defect structures with PBEsol, and then, with r²SCAN, the best at each charge that the defect held. A relaxation stops, often at its first step in the second functional, once it is predicted to gain under 4 meV more in the first or 8 meV in the second, and that gain is counted. One that runs out of steps may have up to 50 meV left. The size correction (after Kumagai and Oba) uses a static permittivity of 9.2 to 12.8 by axis.", "VASP then ran HSE06 on six of the defect's structures and on the perfect cell, with the atoms held. Those are the states that were stable in r²SCAN or might become so, and the hybrid hasn't tested any other charge. The valence-band top is the perfect cell's highest level, moved by r²SCAN's step from its k-point to the true top, and the gap of 6.3 eV is HSE06's by our DFT code.", "An electron that might trap itself beside it wasn't sought.", "The remaining notes are on the crystal's structure and ground state.", "The gap in r²SCAN is typically 20 to 30% too narrow, by our tests."], "caution": "Some of these results are doubtful; see the notes after them.", "values": {"stable_charges": null, "transition_levels": null}, "structure": {"cell": {"a": 5.031, "c": 16.669}, "sites": [["Ba", "3a", 0, 0, 0], ["Mg", "3b", 0, 0, 0.5], ["C", "6c", 0, 0, 0.2395], ["O", "18f", 0.0408, 0.4908, 0.9083]], "relaxed_in": "r²SCAN", "starting_structure": "a calculated one from the Alexandria database"}, "ground_state": {"method": "r²SCAN", "program": "our DFT code", "energy_above_hull_meV_per_atom": 2, "magnetic_order": "none"}, "notes_on_the_results": {"notes": ["Its levels in HSE06 aren't settled, since the study in r²SCAN, with self-interaction taken out, traps a hole on it, and the hybrid binds it less than that study does, and by under 0.6 eV if at all, on a structure from that study.", "Counting from the valence-band top, the study from r²SCAN's energies, in the same gap, has (+1/0) at 1.42 eV; (0/−1) at 5.14 eV; (−1/−4) at 5.15 eV. That study's energy at a charge of +1 isn't plain r²SCAN's, whose self-interaction tends to spread a carrier. The trapped hole's energy is taken from its orbital, as calculated in the same structure without that carrier. Not all of that study's levels are settled.", "These further numbers aren't settled. By HSE06's own states, at +1, 0, −1, −2, −3 and −4, (+1/0) lies 0.30 eV above the valence-band top, and (0/−4) lies 1.00 eV below the conduction-band bottom.", "Another form of this crystal is 1 meV per atom lower, so this one may be unstable to a distortion that this supercell can't hold."]}, "run_times": {"this_property": ["Our DFT code, r²SCAN single point, 2 runs (10 atoms): 4 s (81 k-points) and 7 s (320 k-points) on 4 vCPUs (Intel Xeon).", "Our DFT code, HSE06 single point (10 atoms, 50 k-points): 8 s on 16 vCPUs (AMD EPYC).", "Our DFT code, r²SCAN single point with band energies (10 atoms, 196 k-points, bands at 4 k-points): 7 s on 4 vCPUs (Intel Xeon).", "Our DFT code, r²SCAN DFPT Γ-point phonons, permittivity and Born charges with their ground state (10 atoms, 81 k-points, further k-points of its own for the field's response): 10 s on 16 vCPUs (AMD EPYC).", "pydefect, finite-size charge corrections, 39 runs: 2 to 6 s each on 4 vCPUs, summing to 1.8 min.", "Its runs, timed or not, include those on the perfect crystal, and the semilocal search for the defect's structures."]}}